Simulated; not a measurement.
{"material": "TiAl(101) on SrO-ended SrTiO₃(001) (cubic perovskite structure)", "family": "metal films on oxides and halides", "design": {"metal": "TiAl(101)", "substrate": "SrTiO3(001):SrO"}, "interface": "TiAl(101) on SrO-ended SrTiO₃(001) (cubic perovskite structure)", "metal_structure": "L1₀", "model": "A clean film on a clean face, at 0 K. It is strained to a common cell with at least six of its atoms to a layer, and never to a smaller one or a multiple of that, even where the two lattices match, so it usually meets the face at many different sites. The work of adhesion is the work to part them, or twice the metal's surface energy if that is less. The contact angle follows from it by the Young–Dupré equation.", "method": "r²SCAN+rVV10 with PAW at 450 eV, in the DFT code. The learned potential PET-MAD searched for the face's reconstruction and the film's placing, and DFT relaxed the lowest that it found, with the ceramic's lower half held and the film's outer layers rigid. There is no dipole correction. Each material's crystal and surface energy, and an insulator's band edges, were calculated once beforehand, and aren't among this design's timed runs.", "check_against_measurements": {"summary": "The work of adhesion was compared with published wetting, mostly read at second hand (Harding 1970, Ogino 1973, Li 1992, Gladkikh 2015, and others). Nearly all is of liquid drops, whose works were divided by 0.78, the median ratio of the liquids' measured tensions to the calculated surface energies. On 46 pairs, changes were 0.73 J/m² off, against 0.84 for predicting none, but changes of substrate alone were no better than predicting none, and Fe, Co and Ni on silica came out about 1 J/m² too low. So the least change is supported only for a change of metal. A single contact angle, fitted to all pairs, does better, at 0.60. Pairs that reacted in the laboratory were left out, though some are allowed here, such as Ti on MgO. The angle was not scored, and the height and the barrier are unchecked. Three pairs that were found later, on Y₂O₃ and BaTiO₃, were missed by 0.4 to 0.6 J/m², and leave those figures nearly as they are. Only 16 of the listed crystals were compared, so the rest are unchecked, as are films of Sb, Bi and compounds.", "properties": {"work of adhesion": {"bar": "missed, with an error in a change of 0.73 J/m² where at most 0.45 was allowed, and 73% of signs right where 80% were needed", "least_change_taken_as_resolved": "0.8 J/m²"}}, "failed": {"a work of adhesion's change between two substrates": "an error in a change of 0.68 J/m², against a bar of 0.45 and 0.60 for predicting no change"}}, "known_limit": "The work to part is the strained film's, while the metal's surface energy is the unstrained one. The contact angle, the cap on the work of adhesion and any interface energy therefore mix the two, and may be biased where the strain changes the film's area by over 5%, as it does in this cell. The size of that bias wasn't calculated.", "warnings": ["A barrier below about 1 eV may be no barrier at all, since r²SCAN's Fermi level stops near its own conduction edge, which lies up to 0.8 eV below HSE06's.", "There is no Hubbard U, and no spin unless the metal is a magnet, so electrons that pass to the oxide's cations are poorly described.", "The film is perfectly ordered, and none of its elements is let gather at a face. Its contact angle is only formal."], "caution": "Some of these results are doubtful; see the notes after them.", "work_of_adhesion_J_per_m2": 1.32, "work_to_part_J_per_m2": 1.32, "work_to_part_before_sides_relax_J_per_m2": 3.0, "work_to_part_by_PET_MAD_J_per_m2": 0.93, "given_back_as_sides_relax_J_per_m2": {"film": 0.87, "ceramic": 0.81}, "contact_angle_degrees": 111, "metal_surface_energy_J_per_m2": 2.05, "ceramic_surface_energy_mean_of_both_faces_J_per_m2": 1.43, "first_layer_above_highest_ceramic_atom_angstrom": 2.31, "first_layer_to_nearest_ceramic_atom": {"Al–Sr": {"least_angstrom": 3.27, "mean_angstrom": 3.42, "film_atoms": 6, "film_atoms_near_the_least": 5, "near_means_within_angstrom": 0.35}, "Al–O": {"least_angstrom": 1.89, "mean_angstrom": 3.25, "film_atoms": 6, "film_atoms_near_the_least": 1, "near_means_within_angstrom": 0.35}, "Al–Ti": {"least_angstrom": 3.95, "mean_angstrom": 5.1, "film_atoms": 6, "film_atoms_near_the_least": 1, "near_means_within_angstrom": 0.35}, "Ti–Sr": {"least_angstrom": 3.19, "mean_angstrom": 3.4, "film_atoms": 6, "film_atoms_near_the_least": 4, "near_means_within_angstrom": 0.35}, "Ti–O": {"least_angstrom": 1.84, "mean_angstrom": 2.79, "film_atoms": 6, "film_atoms_near_the_least": 3, "near_means_within_angstrom": 0.35}, "Ti–Ti": {"least_angstrom": 4.1, "mean_angstrom": 4.86, "film_atoms": 6, "film_atoms_near_the_least": 3, "near_means_within_angstrom": 0.35}}, "in_the_top_angstrom_of_a_cell_of_the_bare_face": "1 O and 1 Sr", "area_angstrom2": 75.9, "film_principal_strains": [-0.0276, -0.0597], "angle_as_laid_between_film_shortest_in_plane_bond_and_face_shortest_repeat_degrees": 14.0, "k_mesh": [5, 2, 1], "electron_barrier_with_HSE06_edges_eV": 0.07, "ceramic_HSE06_gap_on_its_mesh_eV": 3.36, "barrier_range_over_the_middle_atoms_eV": 0.95, "barrier_definition": "The bulk's HSE06 conduction edge, lined up on the electrostatic potential at the slab's middle atoms, less the slab's r²SCAN+rVV10 Fermi level. The range is the span of those atoms' line-ups. That span is between single sites of a thin, relaxed slab, and isn't the mean's error. In 173 test designs the innermost atoms alone moved the mean by at most about 0.25 eV.", "bulk_HSE06_and_r2SCAN_edges_seconds_on_16_CPUs": 19, "crystals": ["TiAl is indexed in P4/mmm, with a = 2.806 Å, c = 4.057 Å, as DFT relaxed it. It started from the Materials Project's entry mp-1953, which PET-MAD relaxed first."], "structure_relaxed_by_PET_MAD": {"cell_angstrom": [[3.897, 3.897, 0.0], [-11.691, 7.794, 0.0], [0.0, 0.0, 30.827]], "elements": ["Sr", "Sr", "Sr", "Sr", "Sr", "O", "O", "O", "O", "O", "Ti", "Ti", "Ti", "Ti", "Ti", "O", "O", "O", "O", "O", "O", "O", "O", "O", "O", "Sr", "Sr", "Sr", "Sr", "Sr", "O", "O", "O", "O", "O", "Ti", "Ti", "Ti", "Ti", "Ti", "O", "O", "O", "O", "O", "O", "O", "O", "O", "O", "Sr", "Sr", "Sr", "Sr", "Sr", "O", "O", "O", "O", "O", "Ti", "Ti", "Ti", "Ti", "Ti", "O", "O", "O", "O", "O", "O", "O", "O", "O", "O", "Ti", "Ti", "Ti", "Ti", "Ti", "Ti", "Al", "Al", "Al", "Al", "Al", "Al", "Ti", "Ti", "Ti", "Ti", "Ti", "Ti", "Al", "Al", "Al", "Al", "Al", "Al", "Ti", "Ti", "Ti", "Ti", "Ti", "Ti", "Al", "Al", "Al", "Al", "Al", "Al", "Ti", "Ti", "Ti", "Ti", "Ti", "Ti", "Al", "Al", "Al", "Al", "Al", "Al"], "positions_angstrom": [[-7.889, 7.843, 15.094], [-3.946, 3.941, 15.244], [-3.882, 7.938, 15.015], [-11.621, 7.693, 15.042], [0.095, 3.751, 15.24], [-5.758, 6.144, 15.524], [-1.669, 1.474, 15.834], [-2.25, 6.046, 15.694], [-5.905, 9.683, 15.307], [1.961, 1.896, 15.14], [-5.813, 5.895, 13.269], [-1.965, 1.932, 13.272], [-1.939, 5.836, 13.363], [-5.852, 9.736, 13.272], [-9.756, 9.731, 13.327], [-7.75, 5.9, 13.361], [0.006, 5.828, 13.682], [-3.863, 5.852, 13.38], [-7.783, 9.716, 13.226], [-0.062, 1.952, 13.322], [-5.785, 7.798, 13.263], [-1.952, 3.885, 13.658], [-5.794, 3.912, 13.454], [-9.761, 7.769, 13.24], [1.921, 3.924, 13.296], [-7.823, 7.815, 11.274], [-3.922, 3.922, 11.281], [-3.912, 7.824, 11.26], [0.026, -0.034, 11.273], [0.031, 3.854, 11.272], [-5.815, 5.803, 11.395], [-2.06, 2.047, 11.443], [-1.871, 5.799, 11.488], [-5.797, 9.723, 11.352], [1.909, 1.964, 11.322], [-5.846, 5.846, 9.406], [-1.949, 1.949, 9.406], [-1.949, 5.846, 9.406], [-5.846, 9.743, 9.406], [1.948, 1.949, 9.406], [-7.794, 5.846, 9.406], [0.0, 5.846, 9.406], [-3.897, 5.846, 9.406], [-7.794, 9.743, 9.406], [0.0, 1.949, 9.406], [-5.846, 7.794, 9.406], [-1.949, 3.897, 9.406], [-5.846, 3.897, 9.406], [-9.743, 7.794, 9.406], [1.948, 3.897, 9.406], [-7.781, 7.809, 7.338], [-3.884, 3.912, 7.338], [-3.884, 7.809, 7.338], [0.014, 0.015, 7.338], [0.014, 3.912, 7.338], [-5.857, 5.836, 7.431], [-1.96, 1.939, 7.431], [-1.96, 5.836, 7.431], [-5.857, 9.734, 7.431], [1.937, 1.939, 7.431], [-5.798, 5.894, 5.595], [-1.901, 1.997, 5.595], [-1.901, 5.894, 5.595], [-5.798, 9.791, 5.595], [1.996, 1.997, 5.595], [-7.84, 5.808, 5.501], [-0.046, 5.808, 5.501], [-3.943, 5.808, 5.501], [-7.84, 9.705, 5.501], [-0.046, 1.911, 5.501], [-5.888, 7.754, 5.5], [-1.991, 3.857, 5.5], [-1.991, 7.754, 5.5], [-9.785, 7.754, 5.5], [1.906, 3.857, 5.5], [-6.536, 12.025, 18.441], [-3.991, 11.351, 18.457], [-9.264, 12.881, 17.622], [-11.77, 13.398, 18.502], [-14.23, 14.002, 17.501], [-13.392, 18.217, 17.338], [-5.949, 9.54, 17.212], [-15.266, 16.428, 18.252], [-8.493, 10.115, 18.191], [-7.185, 14.676, 18.379], [-9.853, 15.389, 18.411], [-12.448, 15.945, 18.399], [-7.466, 8.975, 20.685], [-16.606, 16.104, 20.606], [-6.131, 13.489, 20.708], [-8.747, 14.172, 20.62], [-11.372, 14.804, 20.77], [-13.977, 15.452, 20.63], [-5.501, 10.899, 20.697], [-14.589, 18.032, 20.621], [-8.114, 11.581, 20.616], [-10.682, 12.212, 20.662], [-13.322, 12.877, 20.659], [-12.006, 17.426, 20.568], [-6.995, 10.475, 23.019], [-16.088, 17.62, 23.019], [-9.593, 11.125, 23.019], [-8.294, 15.671, 23.019], [-10.892, 16.321, 23.019], [-13.49, 16.97, 23.019], [-5.047, 12.424, 23.019], [-14.14, 19.568, 23.019], [-7.645, 13.073, 23.019], [-10.243, 13.723, 23.019], [-12.841, 14.372, 23.019], [-15.439, 15.022, 23.019], [-6.575, 11.947, 25.327], [-3.977, 11.297, 25.327], [-9.173, 12.596, 25.327], [-11.771, 13.246, 25.327], [-14.369, 13.895, 25.327], [-13.07, 18.442, 25.327], [-5.925, 9.349, 25.327], [-15.018, 16.493, 25.327], [-8.523, 9.998, 25.327], [-7.224, 14.545, 25.327], [-9.822, 15.194, 25.327], [-12.42, 15.844, 25.327]]}, "structure_relaxed_by_DFT": {"cell_angstrom": [[3.897, 3.897, 0.0], [-11.691, 7.794, 0.0], [0.0, 0.0, 30.827]], "elements": ["Sr", "Sr", "Sr", "Sr", "Sr", "O", "O", "O", "O", "O", "Ti", "Ti", "Ti", "Ti", "Ti", "O", "O", "O", "O", "O", "O", "O", "O", "O", "O", "Sr", "Sr", "Sr", "Sr", "Sr", "O", "O", "O", "O", "O", "Ti", "Ti", "Ti", "Ti", "Ti", "O", "O", "O", "O", "O", "O", "O", "O", "O", "O", "Sr", "Sr", "Sr", "Sr", "Sr", "O", "O", "O", "O", "O", "Ti", "Ti", "Ti", "Ti", "Ti", "O", "O", "O", "O", "O", "O", "O", "O", "O", "O", "Ti", "Ti", "Ti", "Ti", "Ti", "Ti", "Al", "Al", "Al", "Al", "Al", "Al", "Ti", "Ti", "Ti", "Ti", "Ti", "Ti", "Al", "Al", "Al", "Al", "Al", "Al", "Ti", "Ti", "Ti", "Ti", "Ti", "Ti", "Al", "Al", "Al", "Al", "Al", "Al", "Ti", "Ti", "Ti", "Ti", "Ti", "Ti", "Al", "Al", "Al", "Al", "Al", "Al"], "positions_angstrom": [[-7.89, 7.834, 15.084], [-3.949, 3.906, 15.205], [-3.884, 7.926, 14.986], [-11.615, 7.69, 15.026], [0.087, 3.73, 15.198], [-5.754, 6.11, 15.491], [-1.722, 1.504, 15.716], [-2.222, 6.024, 15.636], [-5.91, 9.669, 15.315], [1.982, 1.917, 15.118], [-5.813, 5.884, 13.253], [-1.956, 1.913, 13.272], [-1.941, 5.823, 13.348], [-5.854, 9.733, 13.25], [-9.748, 9.726, 13.31], [-7.757, 5.896, 13.351], [-0.002, 5.807, 13.624], [-3.874, 5.84, 13.36], [-7.776, 9.705, 13.208], [-0.05, 1.94, 13.306], [-5.785, 7.792, 13.251], [-1.964, 3.87, 13.618], [-5.807, 3.906, 13.427], [-9.763, 7.762, 13.235], [1.932, 3.908, 13.253], [-7.819, 7.81, 11.275], [-3.912, 3.911, 11.29], [-3.901, 7.814, 11.265], [0.018, -0.026, 11.274], [0.027, 3.858, 11.282], [-5.823, 5.803, 11.38], [-2.049, 2.038, 11.427], [-1.882, 5.797, 11.466], [-5.793, 9.72, 11.342], [1.915, 1.952, 11.306], [-5.846, 5.846, 9.406], [-1.949, 1.949, 9.406], [-1.949, 5.846, 9.406], [-5.846, 9.743, 9.406], [1.948, 1.949, 9.406], [-7.794, 5.846, 9.406], [0.0, 5.846, 9.406], [-3.897, 5.846, 9.406], [-7.794, 9.743, 9.406], [0.0, 1.949, 9.406], [-5.846, 7.794, 9.406], [-1.949, 3.897, 9.406], [-5.846, 3.897, 9.406], [-9.743, 7.794, 9.406], [1.948, 3.897, 9.406], [-7.781, 7.809, 7.338], [-3.884, 3.912, 7.338], [-3.884, 7.809, 7.338], [0.014, 0.015, 7.338], [0.014, 3.912, 7.338], [-5.857, 5.836, 7.431], [-1.96, 1.939, 7.431], [-1.96, 5.836, 7.431], [-5.857, 9.734, 7.431], [1.937, 1.939, 7.431], [-5.798, 5.894, 5.595], [-1.901, 1.997, 5.595], [-1.901, 5.894, 5.595], [-5.798, 9.791, 5.595], [1.996, 1.997, 5.595], [-7.84, 5.808, 5.501], [-0.046, 5.808, 5.501], [-3.943, 5.808, 5.501], [-7.84, 9.705, 5.501], [-0.046, 1.911, 5.501], [-5.888, 7.754, 5.5], [-1.991, 3.857, 5.5], [-1.991, 7.754, 5.5], [-9.785, 7.754, 5.5], [1.906, 3.857, 5.5], [-6.615, 12.001, 18.418], [-4.013, 11.342, 18.418], [-9.317, 12.874, 17.514], [-11.81, 13.34, 18.485], [-14.295, 13.953, 17.438], [-13.34, 18.17, 17.297], [-5.979, 9.52, 17.194], [-15.277, 16.396, 18.247], [-8.556, 10.081, 18.176], [-7.218, 14.629, 18.357], [-9.906, 15.337, 18.406], [-12.498, 15.869, 18.372], [-7.463, 8.98, 20.681], [-16.608, 16.112, 20.613], [-6.161, 13.477, 20.729], [-8.754, 14.171, 20.623], [-11.388, 14.798, 20.774], [-13.997, 15.439, 20.652], [-5.502, 10.914, 20.664], [-14.593, 18.038, 20.578], [-8.131, 11.574, 20.593], [-10.693, 12.207, 20.635], [-13.329, 12.867, 20.639], [-12.022, 17.416, 20.488], [-6.984, 10.509, 22.996], [-16.077, 17.653, 22.996], [-9.582, 11.158, 22.996], [-8.283, 15.705, 22.996], [-10.881, 16.354, 22.996], [-13.479, 17.004, 22.996], [-5.036, 12.457, 22.996], [-14.129, 19.602, 22.996], [-7.634, 13.107, 22.996], [-10.232, 13.756, 22.996], [-12.83, 14.406, 22.996], [-15.428, 15.055, 22.996], [-6.564, 11.98, 25.304], [-3.966, 11.331, 25.304], [-9.162, 12.63, 25.304], [-11.76, 13.279, 25.304], [-14.358, 13.929, 25.304], [-13.059, 18.475, 25.304], [-5.914, 9.382, 25.304], [-15.007, 16.527, 25.304], [-8.512, 10.032, 25.304], [-7.213, 14.578, 25.304], [-9.811, 15.228, 25.304], [-12.409, 15.877, 25.304]]}, "notes_on_the_results": {"warnings": ["This interface has reacted: the film has pulled 1 O out of place, breaking each one's shortest bond to the ceramic. So these works are not those of an intact interface.", "The first layer has been pulled out of shape. For 1 of its 6 Al, the nearest atom of the film's other layers is 3.77 Å away, against 2.77 Å as it was laid. Parting the film just behind that layer wasn't calculated.", "The ceramic's top, from which the height is taken, is at its highest O, and 0.47 Å above the bare face's. Of the atoms in its outer 1 Å, 3 of 5 O have risen by 0.25 to 0.47 Å, 2 of 5 Sr have risen by 0.16 to 0.17 Å and 1 of 5 O has sunk by 0.12 Å. The rest have kept their heights within 0.1 Å."]}, "run_times": ["search of a film's placings with PET-MAD (123 atoms): 147 s on 16 vCPUs (AMD EPYC).", "r²SCAN+rVV10 relaxation of a slab, 5 runs (48 to 123 atoms): 59 to 761 s each on 16 vCPUs (AMD EPYC, Intel Xeon).", "r²SCAN+rVV10 levels of a slab (123 atoms): 78 s on 16 vCPUs (AMD EPYC)."]}